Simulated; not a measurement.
{"formula": "KBe2(BO3)F2", "space_group": "R32", "property": "lattice thermal conductivity", "of": {"temperature_K": 300}, "method": {"name": "the phonons' Boltzmann equation with three-phonon, four-phonon and isotope scattering, and wave-like tunnelling between branches, on forces from r²SCAN", "program": "The DFT code, phono3py 4.13 and FourPhonon 1.3, with our own scripts for the force constants", "known_error": "In our test of r²SCAN near 300 K on 7 crystals with such strongly damped phonons, it was typically a factor of 1.4 from the measured value, and mostly too low."}, "notes": ["The conductivity is a mean over directions, for the perfect lattice as it is at 0 K, whether or not that survives to this temperature.", "The force constants were fitted to the forces in 158 randomly displaced supercells, with Born charges found by perturbation theory with r²SCAN.", "The strongest bonds set the cubic forces' share, which says little of a loosely held atom.", "The carriers' medians are weighted by the heat that each mode carries, and that of the free path needn't be the product of the other two. These medians follow whichever modes still carry the heat, so more scattering can raise them.", "The carriers' speed along a direction is only its part that way, and the figures that name no direction are of the mean.", "Branches are counted from the lowest at each wavevector.", "The phonons' mesh has 1,089 wavevectors, and a listed mode's share of the heat is that of all its equivalent wavevectors together. The modes nearest Γ also stand for the longer waves that the mesh misses, so their shares, and those of the lowest frequencies, depend on the mesh. The four-phonon rates are sampled at random, so the lifetime and share of a mode that is scattered mostly that way can be far off.", "Tunnelling between branches is in the conductivity, and is left out of the shares of the heat and of the medians.", "The grains' walls are taken to scatter every phonon. The values by axis within one grain have the bulk crystal's tunnelling.", "Wavevectors q are in the reciprocal axes of the conventional cell.", "The remaining notes are on the crystal's structure and ground state.", "The gap in r²SCAN is typically 20 to 30% too narrow, by our tests."], "caution": "Some of these results are doubtful; see the notes after them.", "values": {"conductivity_W_per_m_K": 3.2, "conductivity_by_axis_W_per_m_K": {"a": 4.2, "b": 4.2, "c": 1.1}, "isotopically_pure_conductivity_W_per_m_K": 3.2, "conductivity_in_100_nm_grains_W_per_m_K": 3.0, "conductivity_by_axis_within_one_100_nm_grain_W_per_m_K": {"a": 4.1, "b": 4.1, "c": 1.0}, "frequency_below_which_heat_is_carried_in_100_nm_grains_cm-1": {"50%": 335, "90%": 592}, "percent_of_heat_by_the_lowest_three_branches_in_100_nm_grains": 24, "lattice_thermal_diffusivity_mm2_per_s": 1.5, "isochoric_heat_capacity_MJ_per_m3_K": 2.21, "heat_carriers": {"median_free_path_nm": 4.0, "median_speed_km_per_s": 3.7, "median_lifetime_ps": 1.1, "percent_of_heat_capacity_that_carries_half_the_heat": 7.2}, "heat_carriers_along_the_best_direction": {"median_speed_km_per_s": 3.2, "median_lifetime_ps": 1.1, "percent_of_heat_capacity_that_carries_half_the_heat": 3.9}, "heat_carriers_along_the_worst_direction": {"median_speed_km_per_s": 1.7, "median_lifetime_ps": 2.0, "percent_of_heat_capacity_that_carries_half_the_heat": 1.1}, "frequency_below_which_heat_is_carried_cm-1": {"50%": 326, "90%": 592}, "percent_of_heat_by_frequency_cm-1": {"0 to 100": 26, "100 to 200": 14, "200 to 300": 7, "300 to 400": 12, "400 to 500": 12, "500 to 600": 21, "600 to 700": 5, "over 700": 3}, "percent_of_heat_by_branch": {"1": 11, "2": 7, "3": 8, "4": 2, "5": 4, "6": 1, "7 to 27": 67}, "modes_that_carry_the_most_heat": [{"branch": 3, "at": "q = (0, 0, 1/3)", "equivalent_wavevectors": 2, "frequency_cm-1": 21, "speed_km_per_s": 3.4, "lifetime_ps": 33, "percent_of_heat": 1.4}, {"branch": 2, "at": "q = (1/11, 0, 1/3)", "equivalent_wavevectors": 6, "frequency_cm-1": 43, "speed_km_per_s": 3.8, "lifetime_ps": 7.1, "percent_of_heat": 1.2}, {"branch": 2, "at": "q = (1/11, 0, 0)", "equivalent_wavevectors": 6, "frequency_cm-1": 42, "speed_km_per_s": 4.1, "lifetime_ps": 4.4, "percent_of_heat": 1.1}, {"branch": 1, "at": "q = (1/11, 0, 0)", "equivalent_wavevectors": 6, "frequency_cm-1": 23, "speed_km_per_s": 2.9, "lifetime_ps": 5.9, "percent_of_heat": 0.8}, {"branch": 2, "at": "q = (1/11, 0, 2/3)", "equivalent_wavevectors": 6, "frequency_cm-1": 53, "speed_km_per_s": 3.7, "lifetime_ps": 5.3, "percent_of_heat": 0.7}, {"branch": 3, "at": "q = (0, 1/11, 1/3)", "equivalent_wavevectors": 6, "frequency_cm-1": 64, "speed_km_per_s": 4.7, "lifetime_ps": 2.4, "percent_of_heat": 0.6}, {"branch": 3, "at": "q = (0, 1/11, 2/3)", "equivalent_wavevectors": 6, "frequency_cm-1": 72, "speed_km_per_s": 4.8, "lifetime_ps": 2.7, "percent_of_heat": 0.6}, {"branch": 1, "at": "q = (0, 0, 1/3)", "equivalent_wavevectors": 2, "frequency_cm-1": 18, "speed_km_per_s": 2.6, "lifetime_ps": 19, "percent_of_heat": 0.5}], "heat_capacity_weighted_anharmonic_linewidth_percent_of_frequency": 5.1, "cubic_forces_at_classical_thermal_displacements_percent_of_harmonic": 14, "four_phonon_percent_of_heat_carrying_phonons_scattering": 24, "tunnelling_percent_of_conductivity": 12}, "measured": ["Measured: thermal conductivity 2.5 W/(m K) (single crystal)."], "structure": {"cell": {"a": 4.425, "c": 18.535}, "sites": [["K", "3a", 0, 0, 0], ["Be", "6c", 0, 0, 0.1976], ["B", "3b", 0, 0, 0.5], ["O", "9e", 0.6906, 0, 0.5], ["F", "6c", 0, 0, 0.2797]], "relaxed_in": "r²SCAN", "starting_structure": "a measured one from the Crystallography Open Database"}, "ground_state": {"method": "r²SCAN", "program": "dft", "energy_above_hull_meV_per_atom": 0, "magnetic_order": "none"}, "notes_on_the_results": {"notes": ["The conductivity would be 34% higher without four-phonon scattering, and 1% lower in the relaxation-time approximation.", "Our own correction for the longest sound waves, which phono3py's mesh samples poorly, gives 3% of the conductivity.", "Tunnelling isn't calculated again for the mean values without four-phonon scattering, with one isotope of each element and in grains, but is held at 0.38 W/(m K).", "By the fitted force constants, the lowest optical mode at Γ is 82 cm⁻¹, moving the atoms mostly perpendicular to c, with 44% of its kinetic energy on O, 29% on K and 17% on F; and the lowest mode of the waves that double the cell, at q = (0, 1/2, 1), is 51 cm⁻¹, with 37% of its kinetic energy on F, 37% on K and 20% on O.", "At 300 K its phonons are strongly damped. Heat then also shifts their frequencies, which is left out, and can change the value by a third or more.", "A separate calculation of its harmonic spectrum, by frozen waves, found no imaginary mode at its own wavevectors."]}, "run_times": {"this_property": ["Drawing of randomly displaced supercells: 2 s on 4 vCPUs (Intel Xeon).", "r²SCAN single point, 160 runs: from 6 s (27 atoms, 6 k-points) to 19 s (45 atoms, 9 k-points) on 4 vCPUs (AMD EPYC), summing to 31 min.", "r²SCAN single point, 2 runs (45 atoms, 12 k-points): 9 to 10 s each on 16 vCPUs (AMD EPYC).", "r²SCAN DFPT permittivity and Born charges with their ground state (9 atoms, 108 k-points, further k-points of its own for the field's response): 11 s on 4 vCPUs (AMD EPYC).", "phono3py and FourPhonon, phonon Boltzmann transport with three-phonon scattering and randomly sampled four-phonon processes, after a fit of force constants to given forces (9 atoms, 1,089 three-phonon q-points): 5.4 min on 16 vCPUs (AMD EPYC).", "Together these used 3.6 vCPU-hours."]}}